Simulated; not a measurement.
{"formula": "BN", "space_group": "P6_3/mmc", "property": "a dopant's or impurity's charge states, levels and formation energy", "of": {"defect": "La on B's site"}, "series": ["Guests on B's site in BN (P6_3/mmc)", "La on B's site in different crystals"], "results": {"r²SCAN+rVV10": {"method": {"name": "r²SCAN+rVV10 supercell at one k-point, searched from several starting structures in PBEsol, corrected for its size, and set against HSE06's band edges, with the energies of the states that are stable or nearly so from a larger supercell of 200 atoms", "program": "VASP 6.6.1 for the supercells and the alignment of the band edges, and our DFT code for the host's permittivities, gap in HSE06 and competing phases, with our own scripts for the search, the relaxations and the size correction", "known_error": "As it's run here, against 16 measured levels of s and p elements on a site (12 in Si or Ge), this method was 0.09 eV off on average, or 7% of the gap (34% at worst), where guessing mid-gap is 31% off. That passed our mark. It gave no value for 2 more. The tests of the method as it's run here weren't blind: the calculation, and our rules for which values count, were refined after results on those cases had been seen, though nothing was fitted to them. Formation energies were checked only for 8 interstitial 3d metals in Si, and were 0.43 eV (16%) from measured ones on average, and mostly too low.", "formation_energies": "They are VASP's, all raised by 0.02 eV, which is our DFT code's difference from it on single points at a charge of 0, each with its own elements. That is because VASP's PAW files here are lighter."}, "values": {"host_band_gap_in_HSE06_eV": 5.51, "stable_charges": [1, 0, -1], "further_charges_may_be_stable": true, "transition_levels": [{"charges": "+1/0", "above_valence_band_eV": 0.99, "below_conduction_band_eV": 4.52}, {"charges": "0/-1", "above_valence_band_eV": 4.98, "below_conduction_band_eV": 0.54}], "formation_energy_with_fermi_level_at_valence_band_top_eV": {"+1": 3.77, "0": 4.76, "-1": 9.74}, "formation_energy_with_fermi_level_in_mid_gap_eV": 4.76, "growth_for_these_energies": {"favours_the_defect": "most", "chemical_potentials_from_elements_at_0_K_eV": {"La": -2.61, "B": -1.77}, "in_equilibrium_with": ["solid LaBN₂ from the Materials Project"]}, "unpaired_electrons": {"+1": 1, "0": 0, "-1": 1}, "capture_of_a_carrier": {"charge_before": 1, "captures": "electron", "zero_phonon_line_eV": 4.52, "relaxation_energy_eV": 0.64, "mean_phonon_energy_meV": 104, "huang_rhys_factor": null, "classical_barrier_to_nonradiative_capture_eV": 5.94, "emission_peak_if_radiative_eV": 3.89, "emission_width_at_300_K_eV": 0.62}}, "bader_charges": {"method": "Bader's partition of r²SCAN+rVV10's density in our DFT code, on VASP's structures and spins, in units of e. They are usually much smaller than formal charges.", "by_the_cell's_charge": {"+2": {"guest": 2.02, "atom_that_it_replaces": 2.31, "nearest_neighbours": [{"element": "B", "count": 2, "mean_charge": 2.28, "in_the_perfect_crystal": 2.31}, {"element": "N", "count": 4, "mean_charge": -1.93, "in_the_perfect_crystal": -2.31}]}, "+1": {"guest": 1.95, "atom_that_it_replaces": 2.31, "nearest_neighbours": [{"element": "N", "count": 4, "mean_charge": -2.05, "in_the_perfect_crystal": -2.31}]}, "0": {"guest": 1.89, "atom_that_it_replaces": 2.31, "nearest_neighbours": [{"element": "N", "count": 3, "mean_charge": -2.14, "in_the_perfect_crystal": -2.31}]}, "−1": {"guest": 1.73, "atom_that_it_replaces": 2.31, "nearest_neighbours": [{"element": "N", "count": 4, "mean_charge": -2.2, "in_the_perfect_crystal": -2.31}]}, "−2": {"guest": 1.5, "atom_that_it_replaces": 2.31, "nearest_neighbours": [{"element": "B", "count": 3, "mean_charge": 2.18, "in_the_perfect_crystal": 2.31}, {"element": "N", "count": 4, "mean_charge": -2.25, "in_the_perfect_crystal": -2.31}]}}}, "second_code": {"method": "Our DFT code repeated the stable states in r²SCAN+rVV10 as single points on VASP's structures and spins, with its own PAW files and its own energies of the elements. It then searched each for a lower electronic state, with the spin free and the atoms held. The structures, the band edges, any change in a larger supercell and any hydrogen-like estimate are taken from the first calculation, so those aren't checked.", "levels_above_valence_band": {"(+1/0)": {"VASP_eV": 0.99, "dft_eV": 0.98, "difference_as_percent_of_the_gap": -0.3}, "(0/−1)": {"VASP_eV": 4.98, "dft_eV": 4.95, "difference_as_percent_of_the_gap": -0.4}}, "formation_energy_from_the_elements_in_mid_gap": {"VASP_eV": 3.91, "dft_eV": 3.93, "difference_as_percent": 0.4}, "search_by_charge": {"+2": "It found no state more than 0.05 eV lower.", "+1": "It found no state more than 0.05 eV lower.", "0": "It found no state more than 0.05 eV lower.", "−1": "It found no state more than 0.05 eV lower.", "−2": "It found no state more than 0.05 eV lower."}}, "g0w0": {"method": "Our DFT code ran G₀W₀ from r²SCAN, without spin–orbit coupling, on the host's own cell, with a k-mesh of 6×6×2, and on the defect's closed shells, with the supercell's 96 sites and one k-point. A closed shell's quasiparticle gives the level with the atoms held, and our own code corrects that for the cell's size, taking its charge as a point. VASP's energy of the relaxation that follows is added where an electron leaves, and subtracted where one arrives. A level that takes several electrons at once is the mean of its steps. These levels weren't converged in the cell's size or checked against measurements, and a d or f level can depend strongly on the functional from which G₀W₀ starts.", "host's_gap_eV": 6.34, "levels": {"(+1/0)": {"r²SCAN+rVV10's_level_as_percent_of_HSE06's_gap": 18, "G₀W₀'s_level_above_its_valence_band_eV": 1.13, "as_percent_of_its_gap": 18, "steps": [{"from_charge": 0, "to_charge": 1, "G₀W₀'s_level_with_the_atoms_held_eV": 0.69, "r²SCAN+rVV10's_relaxation_energy_eV": 0.33, "change_in_a_larger_supercell_eV": 0.12}]}, "(0/−1)": {"r²SCAN+rVV10's_level_as_percent_of_HSE06's_gap": 90, "G₀W₀'s_level_above_its_valence_band_eV": 5.57, "as_percent_of_its_gap": 88, "steps": [{"from_charge": 0, "to_charge": -1, "G₀W₀'s_level_with_the_atoms_held_eV": 6.15, "r²SCAN+rVV10's_relaxation_energy_eV": 0.51, "change_in_a_larger_supercell_eV": -0.07}]}}}}, "HSE06": {"method": {"name": "HSE06 supercell at one k-point, with the atoms relaxed from where r²SCAN+rVV10 left them after a search in PBEsol, and corrected for its size, with r²SCAN+rVV10's changes of energy in a larger supercell of 200 atoms", "program": "Our DFT code, after the semilocal runs in VASP 6.6.1, with our own scripts for the search, the relaxations and the size correction", "known_error": "As it's run here, against 18 measured levels of s and p elements on a site (13 in Si or Ge), this method was 0.08 eV off on average, or 9% of the gap (36% at worst), and mostly too high, where guessing mid-gap is 32% off. That passed our mark. The tests of the method as it's run here weren't blind: the calculation, and our rules for which values count, were refined after results on those cases had been seen, though nothing was fitted to them."}, "values": {"host_band_gap_eV": 5.51, "stable_charges": null, "transition_levels": [{"charges": "+1/0", "above_valence_band_eV": 0.77, "below_conduction_band_eV": 4.74}, {"charges": "0/-1", "above_valence_band_eV": 5.02, "below_conduction_band_eV": 0.49}, {"charges": "-1/-2", "above_valence_band_eV": null, "below_conduction_band_eV": null}], "capture_of_a_carrier": {"charge_before": 1, "captures": "electron", "zero_phonon_line_eV": 4.74, "relaxation_energy_eV": 0.76, "mean_phonon_energy_meV": 112, "huang_rhys_factor": 6.9, "classical_barrier_to_nonradiative_capture_eV": 5.17, "emission_peak_if_radiative_eV": 3.98, "emission_width_at_300_K_eV": 0.7}}}, "DD-RSH-CAM": {"method": {"name": "DD-RSH-CAM supercell at one k-point, with the atoms relaxed from where r²SCAN+rVV10 left them after a search in PBEsol, and corrected for its size, with r²SCAN+rVV10's changes of energy in a larger supercell of 200 atoms", "program": "Our DFT code, after the semilocal runs in VASP 6.6.1, with our own scripts for the search, the relaxations and the size correction", "known_error": "As it's run here, against 16 measured levels of s and p elements on a site (13 in Si or Ge), this method was 0.10 eV off on average, or 10% of the gap (42% at worst), and mostly too high, where guessing mid-gap is 31% off. That passed our mark. It gave no value for 2 more. The tests of the method as it's run here weren't blind: the calculation, and our rules for which values count, were refined after results on those cases had been seen, though nothing was fitted to them."}, "values": {"host_band_gap_eV": 6.73, "stable_charges": null, "transition_levels": [{"charges": "+1/0", "above_valence_band_eV": 1.48, "below_conduction_band_eV": 5.25}, {"charges": "0/-1", "above_valence_band_eV": 5.79, "below_conduction_band_eV": 0.94}, {"charges": "-1/-2", "above_valence_band_eV": null, "below_conduction_band_eV": null}], "capture_of_a_carrier": {"charge_before": 1, "captures": "electron", "zero_phonon_line_eV": 5.25, "relaxation_energy_eV": 0.9, "mean_phonon_energy_meV": 118, "huang_rhys_factor": 7.6, "classical_barrier_to_nonradiative_capture_eV": 5.29, "emission_peak_if_radiative_eV": 4.36, "emission_width_at_300_K_eV": 0.78}}}}, "agreement": "This defect has no settled list of stable charges in HSE06 or DD-RSH-CAM, so the functionals aren't compared on those, or on whether it has donor or acceptor levels. Of the levels that can be compared, (+1/0) differs most: r²SCAN+rVV10, HSE06 and DD-RSH-CAM put it 18%, 14% and 22% of the way up their gaps, and differ by 8% of the gap. Levels that aren't settled in HSE06 and DD-RSH-CAM are left out of this comparison, and may differ more. These results aren't independent: the hybrids start from r²SCAN+rVV10's structures and spins, or from each other's, and try no other charge, and r²SCAN+rVV10 takes HSE06's band edges.", "formation_energy_from_the_elements_in_mid_gap": {"about": "The guest comes from its element at 0 K, and any atom that it replaces returns to its own, so no compound limits their chemical potentials. The Fermi level is in the middle of HSE06's gap, and each method has its own lowest charge there. The elements have r²SCAN's structures and magnetic orders in each method, but for weak moments and moves worth under 0.05 eV, and any change that r²SCAN found in a larger supercell is added in each. Unless it's noted otherwise, the r²SCAN and rev-vdW-DF2 values are VASP's, shifted by our DFT code's difference from it on single points in r²SCAN. The HSE06 value comes from the same code and supercells as its levels, with no dispersion forces. The rev-vdW-DF2 value comes from single points in VASP on r²SCAN's structures and spins, at each charge within 0.5 eV of the lowest in r²SCAN. HSE06's and rev-vdW-DF2's formation energies haven't been checked against measurements. HSE06's value rests on elemental La, and a hybrid is poorly suited to a metal with partly filled d bands.", "r²SCAN+rVV10": {"program": "VASP, shifted towards our DFT code", "charge": 0, "energy_eV": 3.93}, "HSE06": {"program": "our DFT code", "charge": 0, "energy_eV": 4.46, "by_charge_with_fermi_level_at_valence_band_top_eV": {"+1": 3.69, "0": 4.46, "−1": 9.49}}, "rev-vdW-DF2": {"program": "VASP, shifted towards our DFT code", "charge": 0, "energy_eV": 3.98}, "agreement": {"on_the_sign": "they agree", "spread_eV": 0.53, "spread_as_percent_of_the_mean_size": 13}}, "explaining_quantities": {"about": "These are for the first supercell, and the charges that came out stable, except those whose energy is only an estimate. Each functional relaxes from the last one's structure, and stops once it's predicted to gain under 8 meV more (16 in r²SCAN, after its first step), so distances may be a few hundredths of an Å off its own minimum, or still the last one's. One k-point can split bonds that should be equal, by as much as 6% for a soft centre in a narrow gap, and so a splitting of that size doesn't show a real distortion. A guest's move off its site may be false too. Orbitals are Kohn–Sham ones at the supercell's one k-point, which misses the band edges, and count from that functional's own valence-band top with no correction for the cell's charge, so they aren't transition levels. The nearest atoms needn't all be bonded.", "host_band_edges_on_r²SCAN+rVV10's_structure_with_the_mean_potentials_aligned": {"r²SCAN+rVV10": {"valence_band_top_eV": 0.0, "conduction_band_bottom_eV": 4.76}, "HSE06": {"valence_band_top_eV": -0.55, "conduction_band_bottom_eV": 4.96}}, "host_static_permittivity_in_r²SCAN_principal_values": [3.2, 6.3, 6.3], "r²SCAN+rVV10": {"moments_and_shares": "within VASP's atomic spheres", "nearest_atoms_of_the_replaced_atom_Å": {"N": [1.44, 1.44, 1.44]}, "by_charge": {"+2": {"is_settled": false, "nearest_atoms_Å": {"N": [2.35, 2.36, 2.38, 2.57], "B": [2.82, 2.84, 2.88]}, "guest_off_its_site_Å": 1.39, "largest_move_of_a_host_atom_Å": 0.68, "the_cell's_moment_μB": 2, "moment_on_the_guest_μB": -0.01, "highest_filled_orbital": {"eV": -0.14, "percent_on_the_guest": 2}, "lowest_empty_orbital": {"eV": 0.59, "percent_on_the_guest": 5}}, "+1": {"nearest_atoms_Å": {"N": [2.23, 2.25, 2.39, 2.62]}, "guest_off_its_site_Å": 1.24, "largest_move_of_a_host_atom_Å": 0.6, "the_cell's_moment_μB": 1, "moment_on_the_guest_μB": 0.0, "highest_filled_orbital": {"eV": 0.29, "percent_on_the_guest": 5}, "lowest_empty_orbital": {"eV": 0.88, "percent_on_the_guest": 6}}, "0": {"nearest_atoms_Å": {"N": [2.21, 2.22, 2.23, 2.74]}, "guest_off_its_site_Å": 1.07, "largest_move_of_a_host_atom_Å": 0.54, "the_cell's_moment_μB": 0, "highest_filled_orbital": {"eV": 0.67, "percent_on_the_guest": 12}, "lowest_empty_orbital": {"eV": 4.52, "percent_on_the_guest": 37}}, "-1": {"nearest_atoms_Å": {"N": [2.25, 2.27, 2.3, 2.65], "B": [2.78]}, "guest_off_its_site_Å": 1.18, "largest_move_of_a_host_atom_Å": 0.63, "the_cell's_moment_μB": 1, "moment_on_the_guest_μB": 0.21, "highest_filled_orbital": {"eV": 3.7, "percent_on_the_guest": 36}, "lowest_empty_orbital": {"eV": 4.59, "percent_on_the_guest": 32}}, "-2": {"is_settled": false, "nearest_atoms_Å": {"N": [2.3, 2.3, 2.53, 2.65], "B": [2.65, 2.69, 2.71]}, "guest_off_its_site_Å": 1.28, "largest_move_of_a_host_atom_Å": 1.14, "the_cell's_moment_μB": 2, "moment_on_the_guest_μB": 0.44, "highest_filled_orbital": {"eV": 3.81, "percent_on_the_guest": 40}, "lowest_empty_orbital": {"eV": 4.52, "percent_on_the_guest": 30}}}}, "HSE06": {"moments_and_shares": "Hirshfeld's and Voronoi's, in our DFT code", "nearest_atoms_of_the_replaced_atom_Å": {"N": [1.44, 1.44, 1.44]}, "by_charge": {"+1": {"is_settled": false, "nearest_atoms_Å": {"N": [2.22, 2.22, 2.4, 2.59]}, "guest_off_its_site_Å": 1.24, "largest_move_of_a_host_atom_Å": 0.57, "the_cell's_moment_μB": 1, "moment_on_the_guest_μB": 0.02, "highest_filled_orbital": {"eV": 0.21, "percent_on_the_guest": 2}, "lowest_empty_orbital": {"eV": 1.75, "percent_on_the_guest": 4}}, "0": {"is_settled": false, "nearest_atoms_Å": {"N": [2.21, 2.21, 2.22, 2.69]}, "guest_off_its_site_Å": 1.09, "largest_move_of_a_host_atom_Å": 0.51, "the_cell's_moment_μB": 0, "highest_filled_orbital": {"eV": 0.65, "percent_on_the_guest": 7}, "lowest_empty_orbital": {"eV": 5.29, "percent_on_the_guest": 17}}, "-1": {"is_settled": false, "nearest_atoms_Å": {"N": [2.25, 2.27, 2.27, 2.62], "B": [2.78]}, "guest_off_its_site_Å": 1.16, "largest_move_of_a_host_atom_Å": 0.56, "the_cell's_moment_μB": 1, "moment_on_the_guest_μB": 0.28, "highest_filled_orbital": {"eV": 4.06, "percent_on_the_guest": 21}, "lowest_empty_orbital": {"eV": 5.38, "percent_on_the_guest": 15}}, "-2": {"is_settled": false, "nearest_atoms_Å": {"N": [2.31, 2.31, 2.51, 2.62], "B": [2.62, 2.66, 2.71, 2.88]}, "guest_off_its_site_Å": 1.27, "largest_move_of_a_host_atom_Å": 1.14, "the_cell's_moment_μB": 2, "moment_on_the_guest_μB": 0.61, "highest_filled_orbital": {"eV": 4.19, "percent_on_the_guest": 24}, "lowest_empty_orbital": {"eV": 5.24, "percent_on_the_guest": 16}}}}, "DD-RSH-CAM": {"moments_and_shares": "Hirshfeld's and Voronoi's, in our DFT code", "nearest_atoms_of_the_replaced_atom_Å": {"N": [1.44, 1.44, 1.44]}, "by_charge": {"+2": {"is_settled": false, "nearest_atoms_Å": {"N": [2.26, 2.37, 2.38, 2.51], "B": [2.77, 2.8]}, "guest_off_its_site_Å": 1.38, "largest_move_of_a_host_atom_Å": 0.62, "the_cell's_moment_μB": 2, "moment_on_the_guest_μB": 0.01, "highest_filled_orbital": {"eV": -0.08, "percent_on_the_guest": 2}, "lowest_empty_orbital": {"eV": 2.63, "percent_on_the_guest": 4}}, "+1": {"is_settled": false, "nearest_atoms_Å": {"N": [2.21, 2.21, 2.42, 2.58]}, "guest_off_its_site_Å": 1.22, "largest_move_of_a_host_atom_Å": 0.57, "the_cell's_moment_μB": 1, "moment_on_the_guest_μB": 0.03, "highest_filled_orbital": {"eV": 0.14, "percent_on_the_guest": 2}, "lowest_empty_orbital": {"eV": 3.38, "percent_on_the_guest": 5}}, "0": {"is_settled": false, "nearest_atoms_Å": {"N": [2.19, 2.19, 2.2, 2.68]}, "guest_off_its_site_Å": 1.07, "largest_move_of_a_host_atom_Å": 0.48, "the_cell's_moment_μB": 0, "highest_filled_orbital": {"eV": 0.64, "percent_on_the_guest": 7}, "lowest_empty_orbital": {"eV": 6.53, "percent_on_the_guest": 16}}, "-1": {"is_settled": false, "nearest_atoms_Å": {"N": [2.23, 2.25, 2.28, 2.61], "B": [2.78]}, "guest_off_its_site_Å": 1.15, "largest_move_of_a_host_atom_Å": 0.52, "the_cell's_moment_μB": 1, "moment_on_the_guest_μB": 0.28, "highest_filled_orbital": {"eV": 4.31, "percent_on_the_guest": 20}, "lowest_empty_orbital": {"eV": 6.61, "percent_on_the_guest": 15}}, "-2": {"is_settled": false, "nearest_atoms_Å": {"N": [2.29, 2.32, 2.51, 2.59], "B": [2.62, 2.66, 2.72, 2.85]}, "guest_off_its_site_Å": 1.24, "largest_move_of_a_host_atom_Å": 1.14, "the_cell's_moment_μB": 2, "moment_on_the_guest_μB": 0.63, "highest_filled_orbital": {"eV": 4.49, "percent_on_the_guest": 25}, "lowest_empty_orbital": {"eV": 6.44, "percent_on_the_guest": 15}}}}}, "structure": {"host": {"relaxed_in": "r²SCAN+rVV10", "relaxed_by": "our DFT code", "cell": {"a": 2.501, "c": 6.529}, "sites": [["B", "2c", "1/3", "2/3", 0.25], ["N", "2d", "1/3", "2/3", 0.75]], "starting_structure": "a measured one from the Crystallography Open Database"}, "defect_in_r²SCAN+rVV10": {"supercell_vectors_Å": [[3.751, -6.497, 6.529], [-7.502, 0.0, 6.529], [-5.001, -8.662, 0.0]], "the_16_nearest_atoms_from_the_guest_by_charge_Å": {"+2, not settled": [["N", 0.05, 1.48, -1.82], ["N", -1.3, -0.88, -1.76], ["N", 1.43, -0.89, -1.69], ["N", 0.06, -0.1, 2.57], ["B", 0.07, 1.38, 2.46], ["B", -1.21, -0.84, 2.43], ["B", 1.34, -0.84, 2.4], ["B", -1.22, 2.11, -1.73], ["B", -2.49, -0.09, -1.72], ["B", 1.34, 2.1, -1.76], ["B", 2.62, -0.09, -1.67], ["B", -1.2, -2.3, -1.74], ["B", 1.33, -2.32, -1.69], ["N", -1.18, 2.06, 2.17], ["N", -2.42, -0.1, 2.13], ["N", -2.45, 1.35, -1.61]], "+1": [["N", 1.28, -0.8, -1.65], ["N", -0.11, 1.57, -1.6], ["N", -1.46, -0.78, -1.73], ["N", -0.07, 0.01, 2.62], ["B", 1.2, -0.73, 2.49], ["B", 2.46, -0.03, -1.53], ["B", -0.07, 1.48, 2.49], ["B", -1.34, -0.72, 2.48], ["B", 1.16, 2.2, -1.53], ["B", 1.24, -2.2, -1.56], ["B", -1.33, 2.24, -1.51], ["B", -1.32, -2.2, -1.63], ["B", -2.62, 0.04, -1.59], ["N", 2.41, 1.44, -1.4], ["N", -0.06, -2.89, -1.49], ["N", -2.58, 1.47, -1.44]], "0": [["N", -1.41, -0.76, -1.53], ["N", -0.03, 1.62, -1.52], ["N", 1.38, -0.78, -1.56], ["N", -0.02, 0.02, 2.74], ["B", 1.29, -2.17, -1.4], ["B", -1.32, -2.15, -1.4], ["B", 2.53, -0.01, -1.38], ["B", 1.22, 2.24, -1.38], ["B", -1.27, 2.25, -1.35], ["B", -2.57, 0.0, -1.37], ["B", 1.25, -0.71, 2.61], ["B", -1.29, -0.71, 2.6], ["B", -0.02, 1.49, 2.61], ["N", -0.02, -2.85, -1.27], ["N", 2.47, 1.46, -1.25], ["N", -2.52, 1.47, -1.23]], "-1": [["N", 1.31, -0.95, 1.57], ["N", -1.43, -0.92, 1.51], ["N", -0.09, 1.47, 1.77], ["N", -0.09, -0.15, -2.64], ["B", -1.34, -0.87, -2.28], ["B", -0.09, 1.3, -2.53], ["B", 1.16, 2.08, 1.57], ["B", 2.47, -0.18, 1.49], ["B", 1.16, -0.88, -2.5], ["B", -1.32, 2.09, 1.54], ["B", -2.6, -0.17, 1.4], ["B", 1.22, -2.33, 1.38], ["B", -1.36, -2.3, 1.36], ["N", 2.42, 1.3, 1.44], ["N", -2.57, 1.31, 1.34], ["N", -0.07, -3.02, 1.26]], "-2, not settled": [["N", -1.35, -1.32, 1.31], ["N", 1.35, -1.32, 1.33], ["N", -0.01, 1.12, 2.27], ["B", -1.23, 1.65, 1.66], ["N", -0.01, -0.56, -2.59], ["B", 0.0, 0.89, -2.53], ["B", 1.25, 1.66, 1.75], ["B", -1.25, -1.27, -2.29], ["B", -2.53, -0.59, 1.39], ["B", 1.24, -1.28, -2.35], ["B", 2.53, -0.59, 1.43], ["N", -2.5, 0.88, 1.47], ["N", 2.5, 0.89, 1.53], ["N", 1.24, 1.62, -2.32], ["N", -1.26, 1.61, -2.32], ["B", -1.27, -2.71, 1.24]]}}}, "notes": {"on all the methods": ["Charges from +2 to −4 were calculated, in a supercell of 96 atoms whose images lie 9.9 Å apart. There, at one mean-value k-point, away from Γ, VASP relaxed 76 defect structures with PBEsol, and then, with r²SCAN+rVV10, the best at each charge that the defect held. A relaxation stops, often at its first step in the second functional, once it is predicted to gain under 4 meV more in the first or 8 meV in the second (16 after its first step), and that gain is counted. One that runs out of steps may have up to 50 meV left. The size correction (after Kumagai and Oba) uses a static permittivity of 3.2 to 6.3 by axis. Of the structures in PBEsol, 44 began from random distortions, at charges of +2, +1, 0, −1 and −2. Where PBEsol left other forms near the best there, the lowest few were relaxed in r²SCAN+rVV10 too. That stage, with its finds carried to nearby charges, lowered the first supercell's own state by 0.13 eV at −1, 0.20 eV at −2 and 0.11 eV at −4. Since the first supercell's size can decide between close structures, one more of them, at a charge of +2, was relaxed in r²SCAN+rVV10 in a larger one too. No clearly lower state came of that.", "An electron that might trap itself beside it wasn't sought.", "This La has its usual valence at a charge of 0, so at −2 the last electrons may be trapped on the host's atoms beside it.", "Only the nearest neighbours are listed, so longer bonds may be left out.", "Every value leaves out spin–orbit coupling, which in r²SCAN+rVV10 hardly changes the host's gap.", "The host was relaxed with its symmetry kept. On a coarser k-mesh that both codes took, VASP's gap with the supercell's PAW files differs from our DFT code's in HSE06 by −0.008 eV (−0.1%), and in DD-RSH-CAM by −0.008 eV (−0.1%).", "DD-RSH-CAM's share of exact exchange comes from the electronic permittivity in r²SCAN, and wasn't made self-consistent. Fitted to the screening in the random-phase approximation on r²SCAN's bands, its inverse range is 1.42 Å⁻¹.", "The search can still miss a lower structure. In 91 settled defects of a random sample, twelve further random starting structures at each charge that they held lowered the least energy at some Fermi level by over 0.1 eV in 11, in r²SCAN's first supercell. The median of those falls was 0.4 eV (17% of the gap), and the largest 1.9 eV. Counting unstable charges too, 27 of 424 states fell by over 0.1 eV. This record's values include no such further random structures.", "At a charge of −1, −2 and −4, the stage with random starts replaced the search's earlier state, for a gain of under 0.5 eV. That earlier state didn't go on to any larger supercell or hybrid, where it could be the lower. ", "To scale any error here, 0.1 eV is 1.8% of this crystal's gap in HSE06. The tests and other runs of ours that the methods' notes cite mostly used earlier builds of the programs."], "on r²SCAN+rVV10": ["Aligned by the mean electrostatic potential, HSE06's valence-band top lies 0.55 eV below r²SCAN+rVV10's, and its conduction-band bottom 0.21 eV above r²SCAN+rVV10's, whose gap is 4.76 eV with the supercell's settings. Unless it is said below, a deep level stays put while those edges move, so its depth changes by that edge's shift.", "With r²SCAN+rVV10, VASP also relaxed the states that are stable or nearly so in a larger supercell, of 200 atoms whose images lie 12.5 Å apart, and corrected them likewise. That changed their energies by −0.22 eV at +2, −0.07 eV at +1, +0.04 eV at 0, −0.03 eV at −1 and −0.21 eV at −2. The results include those changes, while the structures and the relaxation that follows a capture are the first cell's. Any other charge takes the change of the nearest one that was repeated. Counting from the valence-band top, the first cell alone gave (+1/0) at 0.88 eV; (0/−1) at 5.05 eV. Not all of that is settled. A still larger cell might move (+2/+1), (+1/0) and (−1/−2) by up to as much again, either way.", "At a charge of 0, it has 3 N at 2.22 Å, where B had 3 N at 1.44 Å, and lies 1.1 Å off the site. At a charge of −1, with one unpaired electron and 64% of the atoms' spin on one La and one B, it has 4 N at 2.25 to 2.65 Å, where B had 3 N at 1.44 Å, and lies 1.2 Å off the site. At a charge of +1, with one unpaired electron and 56% of the atoms' spin on one N, it has 4 N at 2.23 to 2.62 Å, where B had 3 N at 1.44 Å, and lies 1.2 Å off the site. At a charge of +2, with two unpaired electrons and 72% of the atoms' spin on three N, it has 4 N at 2.35 to 2.57 Å and 2 B at 2.83 Å, where B had 3 N at 1.44 Å, and lies 1.4 Å off the site. At a charge of −2, with two unpaired electrons and 37% of the atoms' spin on one La, it has 4 N at 2.30 to 2.65 Å and 3 B at 2.65 to 2.71 Å, where B had 3 N at 1.44 Å and 2 B at 2.50 Å, and lies 1.3 Å off the site, and one N atom has moved 1.1 Å off its site.", "At a charge of +1 the defect can capture an electron from the conduction-band bottom, which frees 4.52 eV. The atoms then move, by 2.2 amu^½ Å in mass-weighted distance, and give 0.64 eV to phonons, so the emission peaks at 3.89 eV. Of that relaxation, 0.13 eV is the correction for the cell's size, mostly for the ions' polarisation beyond it. The motion and its forces are only those within the cell. By the forces that set off that motion, the phonons' mean energy is 104 meV. That makes the band 0.61 eV wide at half its height in the cold, and 0.62 eV at 300 K. The two states' parabolas cross 5.9 eV up, which is the classical barrier to capture without light. Any error in HSE06's gap passes into these energies. Stiff modes rule the phonons' mean energy, and far softer ones the atoms' motion, so that Huang–Rhys factor can't be trusted. In our tests of an earlier version of this method in GaN, emission peaks were 0.15 to 0.9 eV too low, or 4 to 26% of its gap.", "Each layer's mean position in its plane was held, since in a supercell one defect can make whole layers slide, as it couldn't in a large crystal. Where La has a partly filled d or f shell, its levels are less sure, since r²SCAN misplaces such a shell.", "At a charge of +2 the last hole lies on the host, is repelled by the defect, and is bound by less than the valence-band top moves from r²SCAN to HSE06, so that charge isn't counted. At a charge of −2 the electron settles on La, whose empty 4f levels r²SCAN puts too low, so that charge's energy and levels aren't settled. Whether a charge more positive than +1 is stable isn't known, since that turns on an energy that this method can't give. Whether a charge more negative than −1 is stable isn't known, since that turns on an energy that this method can't give.", "These numbers aren't settled, and are only for information. With the Fermi level at the valence-band top, the formation energy came out at 3.67 eV at a charge of +2, 15.17 eV at −2, 21.75 eV at −3 and 29.01 eV at −4. Counted from the valence-band top, the runs put the level (+2/+1) at 0.09 eV and the level (−1/−2) at 5.43 eV.", "N₂ is taken as no richer than at 1000 K and 1 bar, and all else is at 0 K.", "The supercell's shape and volume were held, and the strain around this La reaches its images, so the formation energies may be too high or too low.", "HSE06 often makes so wide a gap too narrow, by a few tenths of an eV or, in the widest, by over 2 eV, so levels may lie further from one edge or both than is given, and one just inside the true gap may be missed. The edges' error also passes into the formation energies of charged states, and of those with a shallow or localised carrier.", "The chemical potentials rest on energies at 0 K in r²SCAN+rVV10, by our DFT code, of the elements, the host and any competing phases, each relaxed within its symmetry and searched for lower magnetic states in small cells. Those phases were picked from lists of known and predicted crystals by earlier calculations and learned potentials' estimates, so one may have been missed. Unmeasured cells that seem to be only the host with a little of the guest weren't counted.", "The formation energy depends only on the difference between the two chemical potentials, and other pairs may give the same."], "on HSE06": ["Our DFT code then relaxed the perfect cell and seven of the defect's structures in HSE06, on the same lattice but without dispersion forces. The perfect cell's atoms hardly moved. The valence-band top is the perfect cell's highest level, moved by HSE06's step from its k-point to the true top, and the gap of 5.5 eV is HSE06's by our DFT code.", "The study in r²SCAN has these doubts. At a charge of +2 the last hole lies on the host, is repelled by the defect, and is bound by less than the valence-band top moves from r²SCAN to HSE06, so that charge isn't counted. At a charge of −2 the electron settles on La, whose empty 4f levels r²SCAN puts too low, so that charge's energy and levels aren't settled. Whether a charge more positive than +1 is stable isn't known, since that turns on an energy that this method can't give. Whether a charge more negative than −1 is stable isn't known, since that turns on an energy that this method can't give. The hybrid started only from its structures, so a level beside a charge of −2 isn't settled here either.", "At each structure's end our DFT code searched for a lower electronic state, with the net spin free. The atoms were held in that search, so it can miss a state that is lower only once they have moved. For the states that count it found none more than 0.03 eV lower.", "With r²SCAN+rVV10, VASP also relaxed the states that are stable or nearly so in a larger supercell, of 200 atoms whose images lie 12.5 Å apart, and corrected them likewise. That changed their energies by −0.22 eV at +2, −0.07 eV at +1, +0.04 eV at 0, −0.03 eV at −1 and −0.21 eV at −2. HSE06 wasn't run in that cell, and its energies at those charges are given the same changes. A still larger cell might move a level by up to as much again, either way. Any other charge takes the change of the nearest one that was repeated.", "As the Fermi level rises through the gap, the defect's charge seems to go from +1 to 0, then −1, then −2. (+1/0) lies 0.77 eV above the valence-band top and 4.74 eV below the conduction-band bottom. (0/−1) lies 5.02 eV above the valence-band top and 0.49 eV below the conduction-band bottom. (−1/−2) isn't settled, and came out 5.46 eV above the valence-band top and 0.06 eV below the conduction-band bottom.", "Counting from the valence-band top, the study from r²SCAN+rVV10's energies, in the same gap, has (+2/+1) at 0.09 eV; (+1/0) at 0.99 eV; (0/−1) at 4.98 eV; (−1/−2) at 5.43 eV. Not all of that study's levels are settled.", "At a charge of 0, it has 4 N at 2.21 to 2.69 Å, where B had 3 N at 1.44 Å, and lies 1.1 Å off the site. At a charge of +1, with one unpaired electron and 62% of the atoms' spin on one N, it has 4 N at 2.22 to 2.59 Å, where B had 3 N at 1.44 Å, and lies 1.2 Å off the site. At a charge of −1, with one unpaired electron and 52% of the atoms' spin on one La and one B, it has 4 N at 2.25 to 2.62 Å, where B had 3 N at 1.44 Å, and lies 1.2 Å off the site. At a charge of −2, with two unpaired electrons and 30% of the atoms' spin on one La, it has 4 N at 2.31 to 2.62 Å and 3 B at 2.62 to 2.71 Å, where B had 3 N at 1.44 Å and 2 B at 2.50 Å, and lies 1.3 Å off the site, and one N atom has moved 1.1 Å off its site.", "The defect's own relaxation in HSE06 gained 0.05 eV at +2, 0.04 eV at +1, 0.03 eV at 0, 0.04 eV at −1, 0.03 eV at −2, 0.03 eV at −3 and 0.04 eV at −4.", "At a charge of +1 the defect can capture an electron from the conduction-band bottom, which frees 4.74 eV. The atoms then move, by 1.9 amu^½ Å in mass-weighted distance, and give 0.76 eV to phonons, so the emission peaks at 3.98 eV. Of that relaxation, 0.13 eV is the correction for the cell's size, mostly for the ions' polarisation beyond it. The motion and its forces are only those within the cell. By the forces that set off that motion, the phonons' mean energy is 112 meV, and so the Huang–Rhys factor is 6.9. That makes the band 0.69 eV wide at half its height in the cold, and 0.70 eV at 300 K. The two states' parabolas cross 5.2 eV up, which is the classical barrier to capture without light. Any error in HSE06's gap passes into these energies. Stiff modes rule the phonons' mean energy, so the Huang–Rhys factor is a lower bound. This hybrid's light, as it's calculated here, wasn't checked against measurement.", "Each layer's mean position in its plane was held, since in a supercell one defect can make whole layers slide, as it couldn't in a large crystal. Where La has a partly filled d or f shell, its levels are less sure, since its starting structures and spins come from semilocal functionals, and a hybrid too can misplace such a shell. That near the conduction-band bottom, and at so high a charge, (−1/−2) may not lie in the gap at all, given the error of the correction for the cell's size.", "HSE06 often makes so wide a gap too narrow, by a few tenths of an eV or, in the widest, by over 2 eV, so levels may lie further from one edge or both than is given, and one just inside the true gap may be missed.", "The search can miss holes that are trapped on separate anions, and the hybrid was given a further start for them only where its notes say so, on one choice of atoms. So a state with several holes may lie lower than any here, by some tenths of an eV or more, which would move or add levels on the valence band's side."], "on DD-RSH-CAM": ["Our DFT code then relaxed the perfect cell and eight of the defect's structures in DD-RSH-CAM, on the same lattice but without dispersion forces. The perfect cell's atoms hardly moved. The valence-band top is the perfect cell's highest level, moved by DD-RSH-CAM's step from its k-point to the true top, and the gap of 6.7 eV is DD-RSH-CAM's by our DFT code. DD-RSH-CAM's share of exact exchange falls from 100% at short range to 26% at long range, which is the inverse of the crystal's electronic permittivity, and is half way between at 0.3 Å.", "The study in r²SCAN has these doubts. At a charge of +2 the last hole lies on the host, is repelled by the defect, and is bound by less than the valence-band top moves from r²SCAN to HSE06, so that charge isn't counted. At a charge of −2 the electron settles on La, whose empty 4f levels r²SCAN puts too low, so that charge's energy and levels aren't settled. Whether a charge more positive than +1 is stable isn't known, since that turns on an energy that this method can't give. Whether a charge more negative than −1 is stable isn't known, since that turns on an energy that this method can't give. The hybrid started only from its structures, so a level beside a charge of −2 isn't settled here either.", "A charge of +2 isn't counted, since in r²SCAN the last carrier at +2 lies on the host, and is repelled by the defect.", "At each structure's end our DFT code searched for a lower electronic state, with the net spin free. The atoms were held in that search, so it can miss a state that is lower only once they have moved. For the states that count it found none more than 0.03 eV lower.", "With r²SCAN+rVV10, VASP also relaxed the states that are stable or nearly so in a larger supercell, of 200 atoms whose images lie 12.5 Å apart, and corrected them likewise. That changed their energies by −0.22 eV at +2, −0.07 eV at +1, +0.04 eV at 0, −0.03 eV at −1 and −0.21 eV at −2. DD-RSH-CAM wasn't run in that cell, and its energies at those charges are given the same changes. A still larger cell might move a level by up to as much again, either way. Any other charge takes the change of the nearest one that was repeated.", "As the Fermi level rises through the gap, the defect's charge seems to go from +2 to +1, then 0, then −1, then −2. (+2/+1) isn't settled, and came out 0.47 eV above the valence-band top and 6.26 eV below the conduction-band bottom. (+1/0) lies 1.48 eV above the valence-band top and 5.25 eV below the conduction-band bottom. (0/−1) lies 5.79 eV above the valence-band top and 0.94 eV below the conduction-band bottom. (−1/−2) isn't settled, and came out 6.30 eV above the valence-band top and 0.43 eV below the conduction-band bottom.", "Counting from the valence-band top, the study from r²SCAN+rVV10's energies, in HSE06's gap of 5.5 eV, has (+2/+1) at 0.09 eV; (+1/0) at 0.99 eV; (0/−1) at 4.98 eV; (−1/−2) at 5.43 eV. That puts (+2/+1) 5.42 eV, (+1/0) 4.52 eV, (0/−1) 0.54 eV and (−1/−2) 0.08 eV below HSE06's conduction-band bottom. Not all of that study's levels are settled.", "At a charge of 0, it has 3 N at 2.20 Å, where B had 3 N at 1.44 Å, and lies 1.1 Å off the site. At a charge of +1, with one unpaired electron and 69% of the atoms' spin on one N, it has 4 N at 2.21 to 2.58 Å, where B had 3 N at 1.44 Å, and lies 1.2 Å off the site. At a charge of −1, with one unpaired electron and 53% of the atoms' spin on one La and one B, it has 4 N at 2.23 to 2.61 Å, where B had 3 N at 1.44 Å, and lies 1.2 Å off the site. At a charge of +2, with two unpaired electrons and 63% of the atoms' spin on two N, it has 4 N at 2.26 to 2.51 Å, where B had 3 N at 1.44 Å, and lies 1.4 Å off the site. At a charge of −2, with two unpaired electrons and 31% of the atoms' spin on one La, it has 4 N at 2.29 to 2.59 Å and 3 B at 2.62 to 2.72 Å, where B had 3 N at 1.44 Å and 2 B at 2.50 Å, and lies 1.2 Å off the site, and one N atom has moved 1.1 Å off its site.", "The defect's own relaxation in DD-RSH-CAM gained 0.11 eV at +2, 0.14 eV at +1, 0.07 eV at 0, 0.09 eV at −1, 0.08 eV at −2, 0.07 eV at −3 and 0.09 eV at −4.", "At a charge of +1 the defect can capture an electron from the conduction-band bottom, which frees 5.25 eV. The atoms then move, by 2.0 amu^½ Å in mass-weighted distance, and give 0.90 eV to phonons, so the emission peaks at 4.36 eV. Of that relaxation, 0.13 eV is the correction for the cell's size, mostly for the ions' polarisation beyond it. The motion and its forces are only those within the cell. By the forces that set off that motion, the phonons' mean energy is 118 meV, and so the Huang–Rhys factor is 7.6. That makes the band 0.77 eV wide at half its height in the cold, and 0.78 eV at 300 K. The two states' parabolas cross 5.3 eV up, which is the classical barrier to capture without light. Any error in DD-RSH-CAM's gap passes into these energies. Stiff modes rule the phonons' mean energy, so the Huang–Rhys factor is a lower bound. This hybrid's light, as it's calculated here, wasn't checked against measurement.", "Each layer's mean position in its plane was held, since in a supercell one defect can make whole layers slide, as it couldn't in a large crystal. Where La has a partly filled d or f shell, its levels are less sure, since its starting structures and spins come from semilocal functionals, and a hybrid too can misplace such a shell.", "The search can miss holes that are trapped on separate anions, and the hybrid was given a further start for them only where its notes say so, on one choice of atoms. So a state with several holes may lie lower than any here, by some tenths of an eV or more, which would move or add levels on the valence band's side."]}, "run_times": ["HSE06 single point, with a search for lower states, in our DFT code (96 atoms): 127 s on 8 vCPUs (AMD EPYC).", "HSE06 relaxation, with a search for lower states, in our DFT code (96 atoms): 59 s on 8 vCPUs (AMD EPYC).", "HSE06 band edges of the host in our DFT code (4 atoms): 4 s on 16 vCPUs (AMD EPYC).", "HSE06 relaxation, with a search for lower states, in our DFT code, 7 runs (96 atoms): 14 to 39 s each on one H200.", "DD-RSH-CAM single point, with a search for lower states, in our DFT code (96 atoms): 214 s on 8 vCPUs (AMD EPYC).", "DD-RSH-CAM relaxation, with a search for lower states, in our DFT code (96 atoms): 92 s on 8 vCPUs (AMD EPYC).", "DD-RSH-CAM band edges of the host in our DFT code (4 atoms): 5 s on 16 vCPUs (AMD EPYC).", "DD-RSH-CAM relaxation, with a search for lower states, in our DFT code, 8 runs (96 atoms): 22 to 71 s each on one H200.", "HSE06 single point, with a search for lower states, in our DFT code (96 atoms): 25 s on one H200.", "DD-RSH-CAM single point, with a search for lower states, in our DFT code (96 atoms): 10 s on one H200.", "HSE06 single point of a reference in our DFT code, 2 runs (4 to 12 atoms): 19 to 67 s each on 8 vCPUs (AMD EPYC).", "r²SCAN+rVV10 single point, with a search for lower states, in our DFT code, 6 runs (96 atoms): 35 to 99 s each on 8 vCPUs (AMD EPYC).", "r²SCAN+rVV10 single point of a reference in our DFT code, 2 runs (4 to 12 atoms): 6 to 7 s each on 8 vCPUs (AMD EPYC).", "G₀W₀ of the host in our DFT code (4 atoms): 4 s on 32 vCPUs (AMD EPYC).", "G₀W₀ of a doped supercell in our DFT code (96 atoms): 35 s on 16 vCPUs (AMD EPYC)."]}